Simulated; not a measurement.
{"formula": "V2Pd4Pt3", "space_group": "C2/m", "property": "Bader charges", "method": {"name": "r²SCAN, with Bader's analysis of the density", "program": "our DFT code", "known_error": "In our tests on over 100 crystals, our DFT code's and VASP's mean charges of an element differed by 0.01 e in the median, and by about 0.3 e at most, in perchlorates, where our DFT code's match a calculation with all the electrons."}, "notes": ["Sites are numbered by element in the order of the structure's list, and are given only where an element's atoms differ by 0.05 e or more.", "A Bader charge is not an oxidation state: in a salt it's usually smaller, and in an alloy it also counts how the atoms share the space.", "Our own script averages the atoms' charges, and gives any maximum of the density on a bond between two like atoms of a non-metal or metalloid to those atoms.", "Electrons between the atoms, as in an electride, count as an atom's unless the density has a maximum there.", "The values leave out spin–orbit coupling.", "The remaining notes are on the crystal's structure and ground state.", "r²SCAN can give a metal moments that are too large, or that the real one lacks, and can choose the wrong order."], "values": {"mean_charges_e": {"V": 1.36, "Pd": -0.24, "Pt": -0.58}, "charges_of_unlike_sites_e": {"Pd1": -0.19, "Pd2": -0.29, "Pt1": -0.68, "Pt2": -0.54}, "mean_basin_volumes_Å3": {"V": 9.6, "Pd": 15.0, "Pt": 17.4}}, "structure": {"cell": {"a": 8.792, "b": 3.86, "c": 8.235, "beta": 109.73}, "sites": [["V", "4i", 0.3308, 0, 0.7723], ["Pd", "4i", 0.0015, 0, 0.6714], ["Pd", "4i", 0.3331, 0, 0.1075], ["Pt", "2a", 0, 0, 0], ["Pt", "4i", 0.328, 0, 0.4402]], "relaxed_in": "r²SCAN", "starting_structure": "a calculated one from the Alexandria database"}, "ground_state": {"method": "r²SCAN", "program": "our DFT code", "energy_above_hull_meV_per_atom": 44, "magnetic_order": "antiferromagnetic"}, "run_times": {"this_property": ["Our DFT code, r²SCAN single point with Bader charges, 2 runs (18 atoms, 360 k-points, spin-polarised): 2.6 to 7.7 min each on 16 vCPUs (AMD EPYC)."]}}